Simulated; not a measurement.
{"series": "GaN with n Mg on cation sites and n Ti on cation sites, in a cell of 48 formula units, stress-free", "what_changes": "the number n", "about": "These values are gathered from the members' own records, and the series may have further members that aren't given here. A pair of members is compared in the methods that have both. The methods disagree on it if two put it in opposite orders, each by more than any stated margin, and it's otherwise too close to tell if one is within that margin. Signs are counted likewise. A percentage is null where the mean size is within the margin. Agreement between methods doesn't show that they're right.", "quantities": [{"quantity": "the rock salt phase's energy over the wurtzite phase's, in meV per formula unit", "methods_and_checks": ["DFT, from structures that the learned potential PET-MAD proposed. Each semilocal functional has its own relaxations, and any other method is a single point on those of r²SCAN+rVV10. Rock salt's cations are always quasi-random. The nearest checks against measurements follow, for r²SCAN+rVV10. The dopant's share past which rock salt is lower than wurtzite, against where it first appears in films: 33% off on 4 values (mark 25%). This missed our marks. It's 49% against 35 to 40% in AlScN, 37% against 58% in ZnMgO, and 19% against 30% in AlCrN."], "members": [{"member": "n = 0 (Ga48N48)", "r²SCAN+rVV10": 891.3, "r²SCAN": 947.1, "PBEsol": 860.5, "LDA": 880.6, "HSE06": 955.1, "RPA@r²SCAN": 882.7}, {"member": "n = 2 (Ga44Mg2Ti2N48)", "r²SCAN+rVV10": 773.5, "r²SCAN": 828.8, "PBEsol": 743.0, "LDA": 756.4, "HSE06": 838.0}, {"member": "n = 4 (Ga40Mg4Ti4N48)", "r²SCAN+rVV10": 642.5, "r²SCAN": 697.5, "PBEsol": 613.4, "LDA": 619.8, "HSE06": 706.2}, {"member": "n = 6 (Ga36Mg6Ti6N48)", "r²SCAN+rVV10": 529.8, "r²SCAN": 584.4, "PBEsol": 502.5, "LDA": 502.0, "HSE06": 592.7}, {"member": "n = 8 (Ga32Mg8Ti8N48)", "r²SCAN+rVV10": 435.7, "r²SCAN": 490.1, "PBEsol": 410.1, "LDA": 403.4, "HSE06": 497.6}, {"member": "n = 12 (Ga24Mg12Ti12N48)", "r²SCAN+rVV10": 249.8, "r²SCAN": 303.3, "PBEsol": 228.3, "LDA": 209.7, "HSE06": 309.0}], "agreement": {"margin": 2.0, "all methods": {"on_each_member's_sign": {"agree": 6, "disagree": 0}, "on_each_pair's_order": {"agree": 15, "disagree": 0}}, "r²SCAN against r²SCAN+rVV10": {"on_each_member's_sign": {"agree": 6, "disagree": 0}, "on_each_pair's_order": {"agree": 15, "disagree": 0}, "mean_difference": 54.8, "mean_absolute_difference_as_percent_of_the_mean_size": 9.3, "mean_absolute_difference_in_changes_between_members_as_percent_of_their_mean_size": 0.3}, "PBEsol against r²SCAN+rVV10": {"on_each_member's_sign": {"agree": 6, "disagree": 0}, "on_each_pair's_order": {"agree": 15, "disagree": 0}, "mean_difference": -27.5, "mean_absolute_difference_as_percent_of_the_mean_size": 4.7, "mean_absolute_difference_in_changes_between_members_as_percent_of_their_mean_size": 1.5}, "LDA against r²SCAN+rVV10": {"on_each_member's_sign": {"agree": 6, "disagree": 0}, "on_each_pair's_order": {"agree": 15, "disagree": 0}, "mean_difference": -25.1, "mean_absolute_difference_as_percent_of_the_mean_size": 4.3, "mean_absolute_difference_in_changes_between_members_as_percent_of_their_mean_size": 4.6}, "HSE06 against r²SCAN+rVV10": {"on_each_member's_sign": {"agree": 6, "disagree": 0}, "on_each_pair's_order": {"agree": 15, "disagree": 0}, "mean_difference": 62.7, "mean_absolute_difference_as_percent_of_the_mean_size": 10.7, "mean_absolute_difference_in_changes_between_members_as_percent_of_their_mean_size": 0.8}}}, {"quantity": "the wurtzite phase's gap, in eV", "methods_and_checks": ["DFT, from structures that the learned potential PET-MAD proposed. Each semilocal functional has its own relaxations, and any other method is a single point on those of r²SCAN+rVV10. The gap counts a defect's level. The nearest checks against measurements follow. The HSE06 gap, against AlScN, AlBN, AlYN and ZnMgO films: 12% off on 13 values (mark 10%); the changes are 39% off; 7 of 8 go the right way. This missed our marks."], "members": [{"member": "n = 0 (Ga48N48)", "r²SCAN+rVV10": 2.37, "r²SCAN": 2.36, "PBEsol": 1.89, "LDA": 2.13, "HSE06": 3.26, "G₀W₀@r²SCAN": 3.6}, {"member": "n = 2 (Ga44Mg2Ti2N48)", "r²SCAN+rVV10": 2.48, "r²SCAN": 2.48, "PBEsol": 2.0, "LDA": 2.23, "HSE06": 3.36}, {"member": "n = 4 (Ga40Mg4Ti4N48)", "r²SCAN+rVV10": 2.09, "r²SCAN": 2.1, "PBEsol": 1.8, "LDA": 1.76, "HSE06": 2.98}, {"member": "n = 6 (Ga36Mg6Ti6N48)", "r²SCAN+rVV10": 1.81, "r²SCAN": 1.82, "PBEsol": 1.53, "LDA": 1.48, "HSE06": 2.69}, {"member": "n = 8 (Ga32Mg8Ti8N48)", "r²SCAN+rVV10": 1.85, "r²SCAN": 1.86, "PBEsol": 1.57, "LDA": 1.53, "HSE06": 2.75}, {"member": "n = 12 (Ga24Mg12Ti12N48)", "r²SCAN+rVV10": 1.78, "r²SCAN": 1.79, "PBEsol": 1.53, "LDA": 1.49, "HSE06": 2.65}], "agreement": {"margin": 0.03, "all methods": {"on_each_member's_sign": {"agree": 6, "disagree": 0}, "on_each_pair's_order": {"agree": 14, "disagree": 0, "too_close_to_tell": 1}}, "r²SCAN against r²SCAN+rVV10": {"on_each_member's_sign": {"agree": 6, "disagree": 0}, "on_each_pair's_order": {"agree": 14, "disagree": 0, "too_close_to_tell": 1}, "mean_difference": 0.005, "mean_absolute_difference_as_percent_of_the_mean_size": 0.4, "mean_absolute_difference_in_changes_between_members_as_percent_of_their_mean_size": 2.4}, "PBEsol against r²SCAN+rVV10": {"on_each_member's_sign": {"agree": 6, "disagree": 0}, "on_each_pair's_order": {"agree": 14, "disagree": 0, "too_close_to_tell": 1}, "mean_difference": -0.343, "mean_absolute_difference_as_percent_of_the_mean_size": 16.6, "mean_absolute_difference_in_changes_between_members_as_percent_of_their_mean_size": 32.5}, "LDA against r²SCAN+rVV10": {"on_each_member's_sign": {"agree": 6, "disagree": 0}, "on_each_pair's_order": {"agree": 14, "disagree": 0, "too_close_to_tell": 1}, "mean_difference": -0.293, "mean_absolute_difference_as_percent_of_the_mean_size": 14.2, "mean_absolute_difference_in_changes_between_members_as_percent_of_their_mean_size": 13.3}, "HSE06 against r²SCAN+rVV10": {"on_each_member's_sign": {"agree": 6, "disagree": 0}, "on_each_pair's_order": {"agree": 14, "disagree": 0, "too_close_to_tell": 1}, "mean_difference": 0.885, "mean_absolute_difference_as_percent_of_the_mean_size": 42.9, "mean_absolute_difference_in_changes_between_members_as_percent_of_their_mean_size": 3.5}}}, {"quantity": "the barrier to uniform reversal by the layered hexagonal structure, in meV per formula unit", "methods_and_checks": ["DFT, from structures that the learned potential PET-MAD proposed. Each semilocal functional has its own relaxations, and any other method is a single point on those of r²SCAN+rVV10. A barrier is its top over the starting state, so it leaves out the larger climb from any lower structure on the way. Barriers have no measured values. The nearest checks against measurements follow, for r²SCAN+rVV10. The steepest slope of a uniform reversal's energy against its polarisation, in stress-free cells, against alloy films' coercive fields: 4.0 times as large on 9 values (mark 50%). This missed our marks. In clamped AlScN it's 6 times. Films switch by nuclei and moving walls. That slope's relative changes, against those of coercive fields: the changes are 39% off; 12 of 14 go the right way. This met our marks."], "members": [{"member": "n = 0 (Ga48N48)", "r²SCAN+rVV10": 490.2, "r²SCAN": 495.4, "PBEsol": 468.1, "LDA": 487.0, "HSE06": 489.7, "RPA@r²SCAN": 488.3}, {"member": "n = 2 (Ga44Mg2Ti2N48)", "r²SCAN+rVV10": 424.1, "r²SCAN": 431.0, "PBEsol": 402.9, "LDA": 417.4, "HSE06": 427.1}, {"member": "n = 4 (Ga40Mg4Ti4N48)", "r²SCAN+rVV10": 350.9, "r²SCAN": 359.6, "PBEsol": 331.4, "LDA": 341.2, "HSE06": 356.9}, {"member": "n = 6 (Ga36Mg6Ti6N48)", "r²SCAN+rVV10": 292.2, "r²SCAN": 302.2, "PBEsol": 274.2, "LDA": 279.7, "HSE06": 300.7}, {"member": "n = 8 (Ga32Mg8Ti8N48)", "r²SCAN+rVV10": 248.5, "r²SCAN": 259.7, "PBEsol": 231.7, "LDA": 233.1, "HSE06": 259.6}, {"member": "n = 12 (Ga24Mg12Ti12N48)", "r²SCAN+rVV10": 143.8, "r²SCAN": 157.5, "PBEsol": 130.4, "LDA": 123.6, "HSE06": 158.0}], "agreement": {"margin": 2.0, "all methods": {"on_each_member's_sign": {"agree": 6, "disagree": 0}, "on_each_pair's_order": {"agree": 15, "disagree": 0}}, "r²SCAN against r²SCAN+rVV10": {"on_each_member's_sign": {"agree": 6, "disagree": 0}, "on_each_pair's_order": {"agree": 15, "disagree": 0}, "mean_difference": 9.28, "mean_absolute_difference_as_percent_of_the_mean_size": 2.9, "mean_absolute_difference_in_changes_between_members_as_percent_of_their_mean_size": 2.4}, "PBEsol against r²SCAN+rVV10": {"on_each_member's_sign": {"agree": 6, "disagree": 0}, "on_each_pair's_order": {"agree": 15, "disagree": 0}, "mean_difference": -18.5, "mean_absolute_difference_as_percent_of_the_mean_size": 5.7, "mean_absolute_difference_in_changes_between_members_as_percent_of_their_mean_size": 2.5}, "LDA against r²SCAN+rVV10": {"on_each_member's_sign": {"agree": 6, "disagree": 0}, "on_each_pair's_order": {"agree": 15, "disagree": 0}, "mean_difference": -11.3, "mean_absolute_difference_as_percent_of_the_mean_size": 3.5, "mean_absolute_difference_in_changes_between_members_as_percent_of_their_mean_size": 4.9}, "HSE06 against r²SCAN+rVV10": {"on_each_member's_sign": {"agree": 6, "disagree": 0}, "on_each_pair's_order": {"agree": 15, "disagree": 0}, "mean_difference": 7.05, "mean_absolute_difference_as_percent_of_the_mean_size": 2.2, "mean_absolute_difference_in_changes_between_members_as_percent_of_their_mean_size": 4.3}}}, {"quantity": "the barrier on the lowest free path found, in meV per formula unit", "methods_and_checks": ["DFT, from structures that the learned potential PET-MAD proposed. Each semilocal functional has its own relaxations, and any other method is a single point on those of r²SCAN+rVV10. A barrier is its top over the starting state, so it leaves out the larger climb from any lower structure on the way. On a free path the rows of atoms needn't reverse in step, so its barrier depends on the cell's size. The main method is r²SCAN+rVV10. The other methods have only the saddle that is highest in the main one. Barriers have no measured values. The nearest checks against measurements follow, for r²SCAN+rVV10. The steepest slope of a uniform reversal's energy against its polarisation, in stress-free cells, against alloy films' coercive fields: 4.0 times as large on 9 values (mark 50%). This missed our marks. In clamped AlScN it's 6 times. Films switch by nuclei and moving walls. That slope's relative changes, against those of coercive fields: the changes are 39% off; 12 of 14 go the right way. This met our marks."], "members": [{"member": "n = 0 (Ga48N48)", "r²SCAN+rVV10": 126.2, "r²SCAN": 120.0, "PBEsol": 118.5, "LDA": 126.6, "HSE06": 116.4}, {"member": "n = 2 (Ga44Mg2Ti2N48)", "r²SCAN+rVV10": 112.6, "r²SCAN": 106.8, "PBEsol": 105.4, "LDA": 112.5, "HSE06": 103.4}, {"member": "n = 4 (Ga40Mg4Ti4N48)", "r²SCAN+rVV10": 102.4, "r²SCAN": 97.2, "PBEsol": 95.7, "LDA": 101.9, "HSE06": 93.8}, {"member": "n = 6 (Ga36Mg6Ti6N48)", "r²SCAN+rVV10": 86.8, "r²SCAN": 81.7, "PBEsol": 80.2, "LDA": 85.8, "HSE06": 78.4}, {"member": "n = 8 (Ga32Mg8Ti8N48)", "r²SCAN+rVV10": 93.5, "r²SCAN": 89.7, "PBEsol": 87.0, "LDA": 92.1, "HSE06": 87.3}, {"member": "n = 12 (Ga24Mg12Ti12N48)", "r²SCAN+rVV10": 84.4, "r²SCAN": 79.2, "PBEsol": 78.0, "LDA": 83.2, "HSE06": 75.6}], "agreement": {"margin": 2.0, "all methods": {"on_each_member's_sign": {"agree": 6, "disagree": 0}, "on_each_pair's_order": {"agree": 15, "disagree": 0}}, "r²SCAN against r²SCAN+rVV10": {"on_each_member's_sign": {"agree": 6, "disagree": 0}, "on_each_pair's_order": {"agree": 15, "disagree": 0}, "mean_difference": -5.22, "mean_absolute_difference_as_percent_of_the_mean_size": 5.2, "mean_absolute_difference_in_changes_between_members_as_percent_of_their_mean_size": 4.8}, "PBEsol against r²SCAN+rVV10": {"on_each_member's_sign": {"agree": 6, "disagree": 0}, "on_each_pair's_order": {"agree": 15, "disagree": 0}, "mean_difference": -6.85, "mean_absolute_difference_as_percent_of_the_mean_size": 6.8, "mean_absolute_difference_in_changes_between_members_as_percent_of_their_mean_size": 2.9}, "LDA against r²SCAN+rVV10": {"on_each_member's_sign": {"agree": 6, "disagree": 0}, "on_each_pair's_order": {"agree": 15, "disagree": 0}, "mean_difference": -0.633, "mean_absolute_difference_as_percent_of_the_mean_size": 0.8, "mean_absolute_difference_in_changes_between_members_as_percent_of_their_mean_size": 4.3}, "HSE06 against r²SCAN+rVV10": {"on_each_member's_sign": {"agree": 6, "disagree": 0}, "on_each_pair's_order": {"agree": 15, "disagree": 0}, "mean_difference": -8.5, "mean_absolute_difference_as_percent_of_the_mean_size": 8.4, "mean_absolute_difference_in_changes_between_members_as_percent_of_their_mean_size": 7.0}}}, {"quantity": "the polarisation that reverses by the layered hexagonal structure, in μC/cm²", "methods_and_checks": ["DFT, from structures that the learned potential PET-MAD proposed. Each semilocal functional has its own relaxations, and any other method is a single point on those of r²SCAN+rVV10. The nearest checks against measurements follow, for r²SCAN+rVV10. The polarisation, against the remanent one of AlScN, AlBN, AlYN, AlGdN, GaScN and ZnMgO films: 7% off on 15 values (mark 10%); the changes are 37% off; 6 of 6 go the right way. This met our marks."], "members": [{"member": "n = 0 (Ga48N48)", "r²SCAN+rVV10": 134.2, "r²SCAN": 133.5, "PBEsol": 133.7, "LDA": 136.6}, {"member": "n = 2 (Ga44Mg2Ti2N48)", "r²SCAN+rVV10": 132.7, "r²SCAN": 132.1, "PBEsol": 132.4, "LDA": 135.1}, {"member": "n = 4 (Ga40Mg4Ti4N48)", "r²SCAN+rVV10": 130.9, "r²SCAN": 130.4, "PBEsol": 130.6, "LDA": 133.2}, {"member": "n = 6 (Ga36Mg6Ti6N48)", "r²SCAN+rVV10": 129.0, "r²SCAN": 128.6, "PBEsol": 128.7, "LDA": 131.2}, {"member": "n = 8 (Ga32Mg8Ti8N48)", "r²SCAN+rVV10": 127.3, "r²SCAN": 126.9, "PBEsol": 127.0, "LDA": 129.4}, {"member": "n = 12 (Ga24Mg12Ti12N48)", "r²SCAN+rVV10": 119.5, "r²SCAN": 118.6, "PBEsol": 118.8, "LDA": 121.2}], "agreement": {"margin": 0.3, "all methods": {"on_each_member's_sign": {"agree": 6, "disagree": 0}, "on_each_pair's_order": {"agree": 15, "disagree": 0}}, "r²SCAN against r²SCAN+rVV10": {"on_each_member's_sign": {"agree": 6, "disagree": 0}, "on_each_pair's_order": {"agree": 15, "disagree": 0}, "mean_difference": -0.583, "mean_absolute_difference_as_percent_of_the_mean_size": 0.5, "mean_absolute_difference_in_changes_between_members_as_percent_of_their_mean_size": 3.8}, "PBEsol against r²SCAN+rVV10": {"on_each_member's_sign": {"agree": 6, "disagree": 0}, "on_each_pair's_order": {"agree": 15, "disagree": 0}, "mean_difference": -0.4, "mean_absolute_difference_as_percent_of_the_mean_size": 0.3, "mean_absolute_difference_in_changes_between_members_as_percent_of_their_mean_size": 2.8}, "LDA against r²SCAN+rVV10": {"on_each_member's_sign": {"agree": 6, "disagree": 0}, "on_each_pair's_order": {"agree": 15, "disagree": 0}, "mean_difference": 2.18, "mean_absolute_difference_as_percent_of_the_mean_size": 1.7, "mean_absolute_difference_in_changes_between_members_as_percent_of_their_mean_size": 4.9}}}]}